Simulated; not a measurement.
{"formula": "NiIr2Cu", "space_group": "C2/m", "property": "magnetic ground state among collinear orders", "method": {"name": "r²SCAN", "program": "dft", "known_error": "On metals of V to Ni other than oxides and halides in our tests, it told rightly whether a magnet has a net moment or is an antiferromagnet in 82 of 96, made strong magnets' net moments 14% too large on average, and gave moments to 13 of 22 that have no magnetic order. Its competing phases and elements may have used any of our builds. Put on one zero, their energies agreed within 0.13 meV per atom in nine of ten, but about one magnetic run in fifty ended in another state."}, "notes": ["The moments are spins alone, and a site's is that within a sphere whose radius is about 0.4 of its atom's shortest bond.", "The values with spin–orbit coupling rest on a further run, with no atom moved and the spins started along c. All the others leave it out.", "Moments that are too large can reverse the polarisation's sign, as they do in iron.", "In our tests r²SCAN made most magnetic metals' net moments too large, a few by over half. A weak moment can be several times too large, and even a large one may not be real."], "caution": "Some of these results are doubtful; see the notes after them.", "structure": {"cell": {"a": 8.543, "b": 2.663, "c": 4.616, "beta": 100.39}, "sites": [["Ni", "2a", 0, 0, 0], ["Ir", "4i", 0.2538, 0, 0.7526], ["Cu", "2d", 0, 0.5, 0.5]], "relaxed_in": "r²SCAN", "starting_structure": "a calculated one from the Alexandria database"}, "values": {"magnetic_order": "ferromagnetic", "kind_of_order_is_decided_in_this_method": true, "net_moment_μB_per_formula_unit": 1.49, "magnetisation_T": 0.34, "site_moments_μB": {"Ni": 0.83, "Ir": 0.33, "Cu": 0.06}, "spin_polarisation_at_fermi_level_percent": -9, "with_spin_orbit": {"sizes_of_spin_moments_μB": {"Ni": 0.77, "Ir": 0.24}, "net_spin_moment_μB_per_formula_unit": 1.24}, "without_it_on_the_same_k_points": {"sizes_of_spin_moments_μB": {"Ni": 0.83, "Ir": 0.33}, "net_spin_moment_μB_per_formula_unit": 1.5}, "list_of_orders": [{"order": "parallel spins", "energy_meV_per_magnetic_atom": 0}, {"order": "spins opposed in none of the Ni–Ni pairs at 2.66 Å, none at 4.47 Å and all at 4.62 Å (0.1 μB on Ir)", "energy_meV_per_magnetic_atom": 6.6}, {"order": "spins opposed in none of the Ni–Ni pairs at 2.66 Å, half at 4.47 Å and half at 4.62 Å (0.2 μB on only half of the Ir)", "energy_meV_per_magnetic_atom": 15.7}]}, "ground_state": {"method": "r²SCAN", "program": "dft", "energy_above_hull_meV_per_atom": 63}, "notes_on_the_results": {"notes": ["By their coarse meshes of k-points, the list's energies can be several meV off.", "The polarisation is averaged over about 0.1 eV, and is negative since it favours the minority spin.", "This is the lowest state found from 11 collinear starts. The list's distances and energies, per Ni, are from rougher runs with fewer k-points, on the structure relaxed from parallel spins. With the two compared states relaxed and with the full k-points, the best other state (spins opposed in none of the Ni–Ni pairs at 2.66 Å, all of Ir–Ir at 2.68 Å, none of Ni–Ni at 4.47 Å and all at 4.62 Å) lies 6.9 meV per Ni higher. The list leaves out further states, from +17.7 up."]}}